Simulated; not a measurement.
{"material": "amorphous BaTiO₃ on 4H-SiC", "family": "amorphous insulators on GaN and silicon carbide", "design": {"channel": "4H-SiC", "host": "Ba", "guest": "Ti", "share": 0.5, "nitrogen": 0}, "what": "one periodic stack of amorphous BaTiO₃ and 4H-SiC(0001), with two interfaces", "formula": "Ba18Ti18C120H24O66Si120", "method": "Quenched from the melt with the learned potential PET-MAD, and partly relaxed in r²SCAN with the channel's inner planes held. The barriers use this stack's line-up, HSE06 edges for the channel, and dielectric-dependent PBE0 edges for the vibrating glass. The channel is two mirrored halves, whose backs are capped with hydrogen and face each other across a gap.", "check_against_measurements": {"summary": "Barriers for holes were compared with 18 photoemission values from three groups, mostly of simple oxides on GaN. A change of insulator within one group's values was 0.63 eV off, against 1.03 eV for predicting no change, but among the metal oxides alone it was hardly better than predicting no change. Barriers for electrons failed the same check (1.6 eV off, no better than no change), and oxynitrides, the interface's own dipole and the other properties are unchecked.", "properties": {"barrier for holes": {"bar": "missed, with an error in a change of 0.63 eV, where 0.5 was allowed and predicting no change gives 1.03", "least_change_taken_as_resolved": "0.65 eV"}}, "failed": {"barrier for electrons": "an error in a change of 1.63 eV, against a bar of 0.50 and 1.60 for predicting no change"}}, "known_limit": "Against 12 measured cases on GaN and SiC, ten of this method's conduction edges were within about 0.8 eV, as often high as low. MgO's was about 3 eV too low, and that of an oxide of Al and Ti 1.5 eV too high. So a change in the barrier for electrons between insulators was no better than predicting none.", "caveats": ["By our own rule, a cell is partly crystallised if its cations' strongest Bragg peak is over half a perfect crystal's. Glassy ones have 0.15 to 0.4 of it, and some lie between.", "The hybrid's gaps of these glasses can miss those of real films by about 2 eV either way. Silica's is 9.9 eV against a measured 8.9 (Afanas'ev and Stesmans, 2000), and MgO's barriers on GaN are 2.3 eV for holes and 0.1 for electrons, against a measured 1.2 and 2.8 (Supardan and colleagues, 2019)."], "quench_ps": 13.8, "partly_crystallised": false, "strongest_bragg_peak_of_the_cations": 0.316, "barriers_ev": {"electrons": 0.004, "holes": 2.747}, "r2scan_gap_at_one_k_point_ev": 1.204, "largest_force_left_ev_angstrom": 0.128, "structure_from_learned_potential": {"lattice_angstrom": [[9.228, 5.328, 0.0], [-9.228, 5.328, 0.0], [0.0, 0.0, 48.162]], "sites_fractional": [["Si", 0.0002, 0.5018, 0.5676], ["Si", 0.1702, 0.839, 0.5706], ["Si", 0.0033, 0.0084, 0.5708], ["Si", 0.1696, 0.3393, 0.5687], ["Si", 0.3301, 0.6656, 0.5684], ["Si", 0.332, 0.1652, 0.5688], ["Si", 0.4992, 0.506, 0.5708], ["Si", 0.6724, 0.8365, 0.5706], ["Si", 0.4962, 0.0006, 0.57], ["Si", 0.6659, 0.3339, 0.5605], ["Si", 0.8291, 0.6648, 0.5707], ["Si", 0.8347, 0.17, 0.5689], ["C", 0.1652, 0.6696, 0.5557], ["C", 0.3342, 0.002, 0.5552], ["C", 0.1696, 0.1718, 0.556], ["C", 0.3347, 0.5028, 0.5551], ["C", 0.5006, 0.8352, 0.5574], ["C", 0.4995, 0.3361, 0.5564], ["C", 0.6665, 0.6677, 0.5562], ["C", 0.8354, 0.0049, 0.5562], ["C", 0.6652, 0.1656, 0.5558], ["C", 0.8336, 0.5009, 0.5553], ["C", 0.9991, 0.8351, 0.5578], ["C", 0.0001, 0.3352, 0.5555], ["Si", 0.1667, 0.6676, 0.5168], ["Si", 0.3327, 0.9995, 0.5168], ["Si", 0.1666, 0.167, 0.5171], ["Si", 0.3339, 0.5008, 0.5167], ["Si", 0.4999, 0.8333, 0.5176], ["Si", 0.4989, 0.334, 0.5163], ["Si", 0.6666, 0.6675, 0.5174], ["Si", 0.8341, 0.0005, 0.5173], ["Si", 0.6661, 0.1651, 0.516], ["Si", 0.8343, 0.5014, 0.5158], ["Si", 0.9996, 0.8341, 0.518], ["Si", 0.0005, 0.3333, 0.5166], ["C", 0.1667, 0.5, 0.5038], ["C", 0.3333, 0.8333, 0.5038], ["C", 0.1667, 1.0, 0.5038], ["C", 0.3333, 0.3333, 0.5038], ["C", 0.5, 0.6667, 0.5038], ["C", 0.5, 0.1667, 0.5038], ["C", 0.6667, 0.5, 0.5038], ["C", 0.8333, 0.8333, 0.5038], ["C", 0.6667, 1.0, 0.5038], ["C", 0.8333, 0.3333, 0.5038], ["C", 0.0, 0.6667, 0.5038], ["C", 0.0, 0.1667, 0.5038], ["Si", 0.1667, 0.5, 0.4644], ["Si", 0.3333, 0.8333, 0.4644], ["Si", 0.1667, 1.0, 0.4644], ["Si", 0.3333, 0.3333, 0.4644], ["Si", 0.5, 0.6667, 0.4644], ["Si", 0.5, 0.1667, 0.4644], ["Si", 0.6667, 0.5, 0.4644], ["Si", 0.8333, 0.8333, 0.4644], ["Si", 0.6667, 1.0, 0.4644], ["Si", 0.8333, 0.3333, 0.4644], ["Si", 0.0, 0.6667, 0.4644], ["Si", 0.0, 0.1667, 0.4644], ["C", 0.1667, 0.6667, 0.4514], ["C", 0.3333, 0.0, 0.4514], ["C", 0.1667, 0.1667, 0.4514], ["C", 0.3333, 0.5, 0.4514], ["C", 0.5, 0.8333, 0.4514], ["C", 0.5, 0.3333, 0.4514], ["C", 0.6667, 0.6667, 0.4514], ["C", 0.8333, 0.0, 0.4514], ["C", 0.6667, 0.1667, 0.4514], ["C", 0.8333, 0.5, 0.4514], ["C", 0.0, 0.8333, 0.4514], ["C", 0.0, 0.3333, 0.4514], ["Si", 0.1667, 0.6667, 0.4122], ["Si", 0.3333, 0.0, 0.4122], ["Si", 0.1667, 0.1667, 0.4122], ["Si", 0.3333, 0.5, 0.4122], ["Si", 0.5, 0.8333, 0.4122], ["Si", 0.5, 0.3333, 0.4122], ["Si", 0.6667, 0.6667, 0.4122], ["Si", 0.8333, 0.0, 0.4122], ["Si", 0.6667, 0.1667, 0.4122], ["Si", 0.8333, 0.5, 0.4122], ["Si", 0.0, 0.8333, 0.4122], ["Si", 0.0, 0.3333, 0.4122], ["C", 1.0, 0.5, 0.3992], ["C", 0.1667, 0.8333, 0.3992], ["C", 0.0, 0.0, 0.3992], ["C", 0.1667, 0.3333, 0.3992], ["C", 0.3333, 0.6667, 0.3992], ["C", 0.3333, 0.1667, 0.3992], ["C", 0.5, 0.5, 0.3992], ["C", 0.6667, 0.8333, 0.3992], ["C", 0.5, 1.0, 0.3992], ["C", 0.6667, 0.3333, 0.3992], ["C", 0.8333, 0.6667, 0.3992], ["C", 0.8333, 0.1667, 0.3992], ["Si", 1.0, 0.5, 0.3599], ["Si", 0.1667, 0.8333, 0.3599], ["Si", 0.0, 0.0, 0.3599], ["Si", 0.1667, 0.3333, 0.3599], ["Si", 0.3333, 0.6667, 0.3599], ["Si", 0.3333, 0.1667, 0.3599], ["Si", 0.5, 0.5, 0.3599], ["Si", 0.6667, 0.8333, 0.3599], ["Si", 0.5, 1.0, 0.3599], ["Si", 0.6667, 0.3333, 0.3599], ["Si", 0.8333, 0.6667, 0.3599], ["Si", 0.8333, 0.1667, 0.3599], ["C", 0.1667, 0.6667, 0.3468], ["C", 0.3333, 0.0, 0.3468], ["C", 0.1667, 0.1667, 0.3468], ["C", 0.3333, 0.5, 0.3468], ["C", 0.5, 0.8333, 0.3468], ["C", 0.5, 0.3333, 0.3468], ["C", 0.6667, 0.6667, 0.3468], ["C", 0.8333, 0.0, 0.3468], ["C", 0.6667, 0.1667, 0.3468], ["C", 0.8333, 0.5, 0.3468], ["C", 0.0, 0.8333, 0.3468], ["C", 0.0, 0.3333, 0.3468], ["H", 0.1667, 0.6667, 0.3246], ["H", 0.3333, 0.0, 0.3246], ["H", 0.1667, 0.1667, 0.3246], ["H", 0.3333, 0.5, 0.3246], ["H", 0.5, 0.8333, 0.3246], ["H", 0.5, 0.3333, 0.3246], ["H", 0.6667, 0.6667, 0.3246], ["H", 0.8333, 0.0, 0.3246], ["H", 0.6667, 0.1667, 0.3246], ["H", 0.8333, 0.5, 0.3246], ["H", 0.0, 0.8333, 0.3246], ["H", 0.0, 0.3333, 0.3246], ["Si", 0.9978, 0.5005, 0.9974], ["Si", 0.1667, 0.8371, 0.009], ["Si", 0.0002, 0.0043, 0.997], ["Si", 0.1696, 0.3342, 0.9989], ["Si", 0.3365, 0.6674, 0.0072], ["Si", 0.3299, 0.1683, 0.9996], ["Si", 0.5087, 0.51, 0.9983], ["Si", 0.6673, 0.8402, 0.9983], ["Si", 0.4853, 0.9905, 0.9989], ["Si", 0.6591, 0.3271, 0.9971], ["Si", 0.8333, 0.6677, 0.9976], ["Si", 0.8321, 0.1684, 0.9976], ["C", 0.1666, 0.6673, 0.0127], ["C", 0.3315, 0.0032, 0.0149], ["C", 0.1644, 0.1671, 0.013], ["C", 0.3357, 0.5009, 0.0132], ["C", 0.4995, 0.8344, 0.014], ["C", 0.4987, 0.336, 0.0121], ["C", 0.672, 0.6745, 0.0125], ["C", 0.8347, 0.0035, 0.0121], ["C", 0.6592, 0.1605, 0.0113], ["C", 0.8307, 0.4983, 0.0113], ["C", 0.9985, 0.8344, 0.0126], ["C", 0.0012, 0.3367, 0.0118], ["Si", 0.1659, 0.6654, 0.0535], ["Si", 0.3343, 0.0022, 0.0536], ["Si", 0.1654, 0.1667, 0.0517], ["Si", 0.3342, 0.4994, 0.0527], ["Si", 0.5015, 0.8343, 0.053], ["Si", 0.5004, 0.3344, 0.0513], ["Si", 0.6682, 0.6679, 0.0514], ["Si", 0.8342, 0.0012, 0.0512], ["Si", 0.6656, 0.1658, 0.051], ["Si", 0.8315, 0.4984, 0.0509], ["Si", 0.9985, 0.834, 0.0526], ["Si", 0.999, 0.3328, 0.0512], ["C", 0.1667, 0.5, 0.0652], ["C", 0.3333, 0.8333, 0.0652], ["C", 0.1667, 1.0, 0.0652], ["C", 0.3333, 0.3333, 0.0652], ["C", 0.5, 0.6667, 0.0652], ["C", 0.5, 0.1667, 0.0652], ["C", 0.6667, 0.5, 0.0652], ["C", 0.8333, 0.8333, 0.0652], ["C", 0.6667, 1.0, 0.0652], ["C", 0.8333, 0.3333, 0.0652], ["C", 0.0, 0.6667, 0.0652], ["C", 0.0, 0.1667, 0.0652], ["Si", 0.1667, 0.5, 0.1046], ["Si", 0.3333, 0.8333, 0.1046], ["Si", 0.1667, 1.0, 0.1046], ["Si", 0.3333, 0.3333, 0.1046], ["Si", 0.5, 0.6667, 0.1046], ["Si", 0.5, 0.1667, 0.1046], ["Si", 0.6667, 0.5, 0.1046], ["Si", 0.8333, 0.8333, 0.1046], ["Si", 0.6667, 1.0, 0.1046], ["Si", 0.8333, 0.3333, 0.1046], ["Si", 0.0, 0.6667, 0.1046], ["Si", 0.0, 0.1667, 0.1046], ["C", 0.1667, 0.6667, 0.1177], ["C", 0.3333, 0.0, 0.1177], ["C", 0.1667, 0.1667, 0.1177], ["C", 0.3333, 0.5, 0.1177], ["C", 0.5, 0.8333, 0.1177], ["C", 0.5, 0.3333, 0.1177], ["C", 0.6667, 0.6667, 0.1177], ["C", 0.8333, 0.0, 0.1177], ["C", 0.6667, 0.1667, 0.1177], ["C", 0.8333, 0.5, 0.1177], ["C", 0.0, 0.8333, 0.1177], ["C", 0.0, 0.3333, 0.1177], ["Si", 0.1667, 0.6667, 0.1568], ["Si", 0.3333, 0.0, 0.1568], ["Si", 0.1667, 0.1667, 0.1568], ["Si", 0.3333, 0.5, 0.1568], ["Si", 0.5, 0.8333, 0.1568], ["Si", 0.5, 0.3333, 0.1568], ["Si", 0.6667, 0.6667, 0.1568], ["Si", 0.8333, 0.0, 0.1568], ["Si", 0.6667, 0.1667, 0.1568], ["Si", 0.8333, 0.5, 0.1568], ["Si", 0.0, 0.8333, 0.1568], ["Si", 0.0, 0.3333, 0.1568], ["C", 1.0, 0.5, 0.1698], ["C", 0.1667, 0.8333, 0.1698], ["C", 0.0, 0.0, 0.1698], ["C", 0.1667, 0.3333, 0.1698], ["C", 0.3333, 0.6667, 0.1698], ["C", 0.3333, 0.1667, 0.1698], ["C", 0.5, 0.5, 0.1698], ["C", 0.6667, 0.8333, 0.1698], ["C", 0.5, 1.0, 0.1698], ["C", 0.6667, 0.3333, 0.1698], ["C", 0.8333, 0.6667, 0.1698], ["C", 0.8333, 0.1667, 0.1698], ["Si", 1.0, 0.5, 0.2091], ["Si", 0.1667, 0.8333, 0.2091], ["Si", 0.0, 0.0, 0.2091], ["Si", 0.1667, 0.3333, 0.2091], ["Si", 0.3333, 0.6667, 0.2091], ["Si", 0.3333, 0.1667, 0.2091], ["Si", 0.5, 0.5, 0.2091], ["Si", 0.6667, 0.8333, 0.2091], ["Si", 0.5, 1.0, 0.2091], ["Si", 0.6667, 0.3333, 0.2091], ["Si", 0.8333, 0.6667, 0.2091], ["Si", 0.8333, 0.1667, 0.2091], ["C", 0.1667, 0.6667, 0.2222], ["C", 0.3333, 0.0, 0.2222], ["C", 0.1667, 0.1667, 0.2222], ["C", 0.3333, 0.5, 0.2222], ["C", 0.5, 0.8333, 0.2222], ["C", 0.5, 0.3333, 0.2222], ["C", 0.6667, 0.6667, 0.2222], ["C", 0.8333, 0.0, 0.2222], ["C", 0.6667, 0.1667, 0.2222], ["C", 0.8333, 0.5, 0.2222], ["C", 0.0, 0.8333, 0.2222], ["C", 0.0, 0.3333, 0.2222], ["H", 0.1667, 0.6667, 0.2444], ["H", 0.3333, 0.0, 0.2444], ["H", 0.1667, 0.1667, 0.2444], ["H", 0.3333, 0.5, 0.2444], ["H", 0.5, 0.8333, 0.2444], ["H", 0.5, 0.3333, 0.2444], ["H", 0.6667, 0.6667, 0.2444], ["H", 0.8333, 0.0, 0.2444], ["H", 0.6667, 0.1667, 0.2444], ["H", 0.8333, 0.5, 0.2444], ["H", 0.0, 0.8333, 0.2444], ["H", 0.0, 0.3333, 0.2444], ["Ti", 0.6875, 0.5161, 0.7341], ["O", 0.4469, 0.7149, 0.6973], ["O", 0.0173, 0.4622, 0.8638], ["Ti", 0.6331, 0.5069, 0.8657], ["Ti", 0.142, 0.5048, 0.6223], ["Ba", 0.7422, 0.0061, 0.7714], ["Ti", 0.8498, 0.4061, 0.7846], ["O", 0.198, 0.8594, 0.6037], ["O", 0.3212, 0.1457, 0.9669], ["O", 0.1322, 0.2424, 0.7318], ["O", 0.6685, 0.3202, 0.8785], ["O", 0.7943, 0.3534, 0.6562], ["O", 0.9709, 0.3705, 0.7623], ["O", 0.0666, 0.5219, 0.7076], ["O", 0.3909, 0.2312, 0.7407], ["O", 0.4036, 0.1065, 0.9046], ["Ti", 0.8414, 0.2286, 0.639], ["Ba", 0.0361, 0.3405, 0.9317], ["O", 0.0169, 0.5238, 0.9642], ["O", 0.4287, 0.9465, 0.9675], ["O", 0.5163, 0.52, 0.7262], ["Ba", 0.6162, 0.0516, 0.9325], ["O", 0.85, 0.6815, 0.9643], ["Ba", 0.2554, 0.6066, 0.7854], ["O", 0.0329, 0.1364, 0.8481], ["Ba", 0.7822, 0.8257, 0.9282], ["Ti", 0.3543, 0.0224, 0.6276], ["O", 0.8838, 0.237, 0.7087], ["Ba", 0.0583, 0.9561, 0.7335], ["O", 0.9991, 0.5009, 0.6019], ["Ti", 0.6181, 0.7139, 0.7064], ["O", 0.7197, 0.9154, 0.716], ["O", 0.0271, 0.9382, 0.8959], ["O", 0.7866, 0.7004, 0.7268], ["Ba", 0.6257, 0.4579, 0.6401], ["O", 0.9615, 0.6532, 0.6716], ["Ti", 0.9056, 0.4819, 0.6855], ["O", 0.7392, 0.4305, 0.7069], ["O", 0.1344, 0.7782, 0.8492], ["Ti", 0.185, 0.7913, 0.6663], ["O", 0.2811, 0.9215, 0.8004], ["O", 0.2527, 0.5092, 0.7361], ["Ba", 0.2505, 0.4074, 0.8511], ["O", 0.3407, 0.3928, 0.7806], ["Ti", 0.3317, 0.3632, 0.7445], ["Ba", 0.7873, 0.1629, 0.8539], ["Ba", 0.5042, 0.7763, 0.6396], ["O", 0.2321, 0.8232, 0.7031], ["O", 0.1694, 0.3602, 0.6022], ["Ba", 0.3996, 0.3438, 0.9327], ["O", 0.6885, 0.8406, 0.6034], ["O", 0.6488, 0.3155, 0.9635], ["O", 0.1669, 0.9395, 0.6521], ["O", 0.7035, 0.9159, 0.8227], ["Ba", 0.9487, 0.8909, 0.8233], ["O", 0.4385, 0.183, 0.6515], ["O", 0.8189, 0.5893, 0.8495], ["O", 0.594, 0.8944, 0.8769], ["O", 0.8216, 0.1861, 0.6024], ["Ti", 0.3163, 0.8822, 0.8332], ["O", 0.8357, 0.1788, 0.9643], ["Ti", 0.2941, 0.6915, 0.7179], ["O", 0.6584, 0.6873, 0.6729], ["Ti", 0.9892, 0.5878, 0.8457], ["Ba", 0.8092, 0.4903, 0.9309], ["O", 0.4592, 0.0656, 0.8442], ["O", 0.0021, 0.9919, 0.964], ["Ti", 0.0369, 0.1042, 0.8859], ["Ba", 0.8939, 0.835, 0.6382], ["O", 0.73, 0.2409, 0.7998], ["O", 0.3385, 0.1609, 0.6023], ["O", 0.496, 0.0146, 0.6039], ["Ba", 0.4949, 0.1058, 0.6959], ["Ba", 0.182, 0.9265, 0.9384], ["O", 0.4886, 0.4983, 0.6038], ["O", 0.45, 0.3315, 0.8557], ["O", 0.1885, 0.6242, 0.6524], ["O", 0.7261, 0.4609, 0.7684], ["O", 0.9892, 0.5425, 0.8079], ["Ti", 0.4809, 0.1915, 0.8731], ["O", 0.1967, 0.346, 0.9661], ["O", 0.6436, 0.5571, 0.9], ["O", 0.8153, 0.6324, 0.6032], ["Ti", 0.566, 0.7964, 0.8467], ["O", 0.6501, 0.8592, 0.9659], ["O", 0.3715, 0.7913, 0.7477], ["Ti", 0.0526, 0.3605, 0.7294], ["O", 0.9362, 0.9604, 0.7753], ["O", 0.7441, 0.0589, 0.6598], ["Ba", 0.1905, 0.2039, 0.6419], ["O", 0.0287, 0.3278, 0.6471], ["O", 0.3831, 0.9111, 0.6556], ["Ba", 0.4557, 0.2207, 0.7953], ["O", 0.3059, 0.6455, 0.602], ["O", 0.0159, 0.0331, 0.6036], ["O", 0.1908, 0.2814, 0.8959], ["O", 0.5634, 0.6198, 0.8488], ["O", 0.5215, 0.5333, 0.9658], ["Ti", 0.84, 0.063, 0.6923], ["O", 0.3807, 0.7474, 0.831], ["O", 0.985, 0.0412, 0.6834], ["O", 0.8805, 0.106, 0.9]]}, "structure_after_r2scan": {"lattice_angstrom": [[9.228, 5.328, 0.0], [-9.228, 5.328, 0.0], [0.0, 0.0, 48.162]], "sites_fractional": [["Si", 0.9997, 0.5004, 0.5678], ["Si", 0.1684, 0.8359, 0.57], ["Si", 0.001, 0.0039, 0.5714], ["Si", 0.1673, 0.3349, 0.569], ["Si", 0.3288, 0.6637, 0.5681], ["Si", 0.3318, 0.1625, 0.5697], ["Si", 0.498, 0.5046, 0.5711], ["Si", 0.6716, 0.8342, 0.5707], ["Si", 0.496, 0.9988, 0.5698], ["Si", 0.666, 0.3326, 0.5607], ["Si", 0.8267, 0.6603, 0.5698], ["Si", 0.8336, 0.1674, 0.5685], ["C", 0.1646, 0.668, 0.5556], ["C", 0.3332, 0.0, 0.5554], ["C", 0.1682, 0.1683, 0.5568], ["C", 0.3325, 0.4996, 0.5556], ["C", 0.4998, 0.833, 0.5576], ["C", 0.4987, 0.3344, 0.5571], ["C", 0.6649, 0.6657, 0.5561], ["C", 0.8348, 0.0025, 0.5564], ["C", 0.6646, 0.1641, 0.5558], ["C", 0.8338, 0.4987, 0.5549], ["C", 0.9975, 0.8324, 0.5579], ["C", 0.9998, 0.3335, 0.5558], ["Si", 0.1665, 0.6672, 0.5167], ["Si", 0.3326, 0.9993, 0.5168], ["Si", 0.1665, 0.1664, 0.5174], ["Si", 0.3336, 0.5002, 0.5168], ["Si", 0.4997, 0.8328, 0.5176], ["Si", 0.4991, 0.3338, 0.5164], ["Si", 0.6661, 0.6671, 0.5173], ["Si", 0.8342, 0.0002, 0.5173], ["Si", 0.666, 0.1651, 0.5159], ["Si", 0.8343, 0.5006, 0.5156], ["Si", 0.9992, 0.8336, 0.5179], ["Si", 0.0006, 0.333, 0.5167], ["C", 0.1667, 0.5, 0.5038], ["C", 0.3333, 0.8333, 0.5038], ["C", 0.1667, 1.0, 0.5038], ["C", 0.3333, 0.3333, 0.5038], ["C", 0.5, 0.6667, 0.5038], ["C", 0.5, 0.1667, 0.5038], ["C", 0.6667, 0.5, 0.5038], ["C", 0.8333, 0.8333, 0.5038], ["C", 0.6667, 1.0, 0.5038], ["C", 0.8333, 0.3333, 0.5038], ["C", 0.0, 0.6667, 0.5038], ["C", 0.0, 0.1667, 0.5038], ["Si", 0.1667, 0.5, 0.4644], ["Si", 0.3333, 0.8333, 0.4644], ["Si", 0.1667, 1.0, 0.4644], ["Si", 0.3333, 0.3333, 0.4644], ["Si", 0.5, 0.6667, 0.4644], ["Si", 0.5, 0.1667, 0.4644], ["Si", 0.6667, 0.5, 0.4644], ["Si", 0.8333, 0.8333, 0.4644], ["Si", 0.6667, 1.0, 0.4644], ["Si", 0.8333, 0.3333, 0.4644], ["Si", 0.0, 0.6667, 0.4644], ["Si", 0.0, 0.1667, 0.4644], ["C", 0.1667, 0.6667, 0.4514], ["C", 0.3333, 0.0, 0.4514], ["C", 0.1667, 0.1667, 0.4514], ["C", 0.3333, 0.5, 0.4514], ["C", 0.5, 0.8333, 0.4514], ["C", 0.5, 0.3333, 0.4514], ["C", 0.6667, 0.6667, 0.4514], ["C", 0.8333, 0.0, 0.4514], ["C", 0.6667, 0.1667, 0.4514], ["C", 0.8333, 0.5, 0.4514], ["C", 0.0, 0.8333, 0.4514], ["C", 0.0, 0.3333, 0.4514], ["Si", 0.1667, 0.6667, 0.4122], ["Si", 0.3333, 0.0, 0.4122], ["Si", 0.1667, 0.1667, 0.4122], ["Si", 0.3333, 0.5, 0.4122], ["Si", 0.5, 0.8333, 0.4122], ["Si", 0.5, 0.3333, 0.4122], ["Si", 0.6667, 0.6667, 0.4122], ["Si", 0.8333, 0.0, 0.4122], ["Si", 0.6667, 0.1667, 0.4122], ["Si", 0.8333, 0.5, 0.4122], ["Si", 0.0, 0.8333, 0.4122], ["Si", 0.0, 0.3333, 0.4122], ["C", 1.0, 0.5, 0.3992], ["C", 0.1667, 0.8333, 0.3992], ["C", 0.0, 0.0, 0.3992], ["C", 0.1667, 0.3333, 0.3992], ["C", 0.3333, 0.6667, 0.3992], ["C", 0.3333, 0.1667, 0.3992], ["C", 0.5, 0.5, 0.3992], ["C", 0.6667, 0.8333, 0.3992], ["C", 0.5, 1.0, 0.3992], ["C", 0.6667, 0.3333, 0.3992], ["C", 0.8333, 0.6667, 0.3992], ["C", 0.8333, 0.1667, 0.3992], ["Si", 1.0, 0.5, 0.3599], ["Si", 0.1667, 0.8333, 0.3599], ["Si", 0.0, 0.0, 0.3599], ["Si", 0.1667, 0.3333, 0.3599], ["Si", 0.3333, 0.6667, 0.3599], ["Si", 0.3333, 0.1667, 0.3599], ["Si", 0.5, 0.5, 0.3599], ["Si", 0.6667, 0.8333, 0.3599], ["Si", 0.5, 1.0, 0.3599], ["Si", 0.6667, 0.3333, 0.3599], ["Si", 0.8333, 0.6667, 0.3599], ["Si", 0.8333, 0.1667, 0.3599], ["C", 0.1667, 0.6667, 0.3468], ["C", 0.3333, 0.0, 0.3468], ["C", 0.1667, 0.1667, 0.3468], ["C", 0.3333, 0.5, 0.3468], ["C", 0.5, 0.8333, 0.3468], ["C", 0.5, 0.3333, 0.3468], ["C", 0.6667, 0.6667, 0.3468], ["C", 0.8333, 0.0, 0.3468], ["C", 0.6667, 0.1667, 0.3468], ["C", 0.8333, 0.5, 0.3468], ["C", 0.0, 0.8333, 0.3468], ["C", 0.0, 0.3333, 0.3468], ["H", 0.1667, 0.6667, 0.3246], ["H", 0.3333, 0.0, 0.3246], ["H", 0.1667, 0.1667, 0.3246], ["H", 0.3333, 0.5, 0.3246], ["H", 0.5, 0.8333, 0.3246], ["H", 0.5, 0.3333, 0.3246], ["H", 0.6667, 0.6667, 0.3246], ["H", 0.8333, 0.0, 0.3246], ["H", 0.6667, 0.1667, 0.3246], ["H", 0.8333, 0.5, 0.3246], ["H", 0.0, 0.8333, 0.3246], ["H", 0.0, 0.3333, 0.3246], ["Si", 0.0007, 0.4984, 0.9978], ["Si", 0.1672, 0.8357, 0.0095], ["Si", 0.9992, 0.0025, 0.9974], ["Si", 0.1711, 0.3327, 0.9991], ["Si", 0.3368, 0.667, 0.0073], ["Si", 0.3289, 0.1652, 0.0002], ["Si", 0.5081, 0.5089, 0.9981], ["Si", 0.6674, 0.8387, 0.9987], ["Si", 0.4859, 0.9889, 0.9997], ["Si", 0.6592, 0.3263, 0.9975], ["Si", 0.8347, 0.6653, 0.9979], ["Si", 0.8326, 0.1678, 0.9982], ["C", 0.1668, 0.666, 0.0131], ["C", 0.3321, 0.0017, 0.0153], ["C", 0.1641, 0.1653, 0.0132], ["C", 0.3362, 0.5008, 0.0131], ["C", 0.5002, 0.8331, 0.0143], ["C", 0.4984, 0.3349, 0.012], ["C", 0.6723, 0.6726, 0.0123], ["C", 0.8344, 0.0026, 0.0122], ["C", 0.66, 0.1603, 0.0114], ["C", 0.8318, 0.4964, 0.0111], ["C", 0.9989, 0.8331, 0.0126], ["C", 0.0023, 0.3347, 0.0119], ["Si", 0.1659, 0.6652, 0.0537], ["Si", 0.3341, 0.0018, 0.0538], ["Si", 0.1652, 0.1664, 0.0518], ["Si", 0.3344, 0.4996, 0.0526], ["Si", 0.5015, 0.8338, 0.0532], ["Si", 0.5002, 0.3343, 0.0512], ["Si", 0.6682, 0.6675, 0.0513], ["Si", 0.8342, 0.0011, 0.0513], ["Si", 0.6654, 0.1654, 0.0511], ["Si", 0.8317, 0.4978, 0.0509], ["Si", 0.9988, 0.8339, 0.0527], ["Si", 0.9993, 0.3325, 0.0512], ["C", 0.1667, 0.5, 0.0652], ["C", 0.3333, 0.8333, 0.0652], ["C", 0.1667, 1.0, 0.0652], ["C", 0.3333, 0.3333, 0.0652], ["C", 0.5, 0.6667, 0.0652], ["C", 0.5, 0.1667, 0.0652], ["C", 0.6667, 0.5, 0.0652], ["C", 0.8333, 0.8333, 0.0652], ["C", 0.6667, 1.0, 0.0652], ["C", 0.8333, 0.3333, 0.0652], ["C", 0.0, 0.6667, 0.0652], ["C", 0.0, 0.1667, 0.0652], ["Si", 0.1667, 0.5, 0.1046], ["Si", 0.3333, 0.8333, 0.1046], ["Si", 0.1667, 1.0, 0.1046], ["Si", 0.3333, 0.3333, 0.1046], ["Si", 0.5, 0.6667, 0.1046], ["Si", 0.5, 0.1667, 0.1046], ["Si", 0.6667, 0.5, 0.1046], ["Si", 0.8333, 0.8333, 0.1046], ["Si", 0.6667, 1.0, 0.1046], ["Si", 0.8333, 0.3333, 0.1046], ["Si", 0.0, 0.6667, 0.1046], ["Si", 0.0, 0.1667, 0.1046], ["C", 0.1667, 0.6667, 0.1177], ["C", 0.3333, 0.0, 0.1177], ["C", 0.1667, 0.1667, 0.1177], ["C", 0.3333, 0.5, 0.1177], ["C", 0.5, 0.8333, 0.1177], ["C", 0.5, 0.3333, 0.1177], ["C", 0.6667, 0.6667, 0.1177], ["C", 0.8333, 0.0, 0.1177], ["C", 0.6667, 0.1667, 0.1177], ["C", 0.8333, 0.5, 0.1177], ["C", 0.0, 0.8333, 0.1177], ["C", 0.0, 0.3333, 0.1177], ["Si", 0.1667, 0.6667, 0.1568], ["Si", 0.3333, 0.0, 0.1568], ["Si", 0.1667, 0.1667, 0.1568], ["Si", 0.3333, 0.5, 0.1568], ["Si", 0.5, 0.8333, 0.1568], ["Si", 0.5, 0.3333, 0.1568], ["Si", 0.6667, 0.6667, 0.1568], ["Si", 0.8333, 0.0, 0.1568], ["Si", 0.6667, 0.1667, 0.1568], ["Si", 0.8333, 0.5, 0.1568], ["Si", 0.0, 0.8333, 0.1568], ["Si", 0.0, 0.3333, 0.1568], ["C", 1.0, 0.5, 0.1698], ["C", 0.1667, 0.8333, 0.1698], ["C", 0.0, 0.0, 0.1698], ["C", 0.1667, 0.3333, 0.1698], ["C", 0.3333, 0.6667, 0.1698], ["C", 0.3333, 0.1667, 0.1698], ["C", 0.5, 0.5, 0.1698], ["C", 0.6667, 0.8333, 0.1698], ["C", 0.5, 1.0, 0.1698], ["C", 0.6667, 0.3333, 0.1698], ["C", 0.8333, 0.6667, 0.1698], ["C", 0.8333, 0.1667, 0.1698], ["Si", 1.0, 0.5, 0.2091], ["Si", 0.1667, 0.8333, 0.2091], ["Si", 0.0, 0.0, 0.2091], ["Si", 0.1667, 0.3333, 0.2091], ["Si", 0.3333, 0.6667, 0.2091], ["Si", 0.3333, 0.1667, 0.2091], ["Si", 0.5, 0.5, 0.2091], ["Si", 0.6667, 0.8333, 0.2091], ["Si", 0.5, 1.0, 0.2091], ["Si", 0.6667, 0.3333, 0.2091], ["Si", 0.8333, 0.6667, 0.2091], ["Si", 0.8333, 0.1667, 0.2091], ["C", 0.1667, 0.6667, 0.2222], ["C", 0.3333, 0.0, 0.2222], ["C", 0.1667, 0.1667, 0.2222], ["C", 0.3333, 0.5, 0.2222], ["C", 0.5, 0.8333, 0.2222], ["C", 0.5, 0.3333, 0.2222], ["C", 0.6667, 0.6667, 0.2222], ["C", 0.8333, 0.0, 0.2222], ["C", 0.6667, 0.1667, 0.2222], ["C", 0.8333, 0.5, 0.2222], ["C", 0.0, 0.8333, 0.2222], ["C", 0.0, 0.3333, 0.2222], ["H", 0.1667, 0.6667, 0.2444], ["H", 0.3333, 0.0, 0.2444], ["H", 0.1667, 0.1667, 0.2444], ["H", 0.3333, 0.5, 0.2444], ["H", 0.5, 0.8333, 0.2444], ["H", 0.5, 0.3333, 0.2444], ["H", 0.6667, 0.6667, 0.2444], ["H", 0.8333, 0.0, 0.2444], ["H", 0.6667, 0.1667, 0.2444], ["H", 0.8333, 0.5, 0.2444], ["H", 0.0, 0.8333, 0.2444], ["H", 0.0, 0.3333, 0.2444], ["Ti", 0.7079, 0.4672, 0.732], ["O", 0.4577, 0.6725, 0.7002], ["O", 0.0265, 0.4156, 0.8662], ["Ti", 0.6395, 0.4632, 0.8649], ["Ti", 0.1431, 0.4949, 0.6214], ["Ba", 0.7913, 0.9774, 0.771], ["Ti", 0.8642, 0.3574, 0.7843], ["O", 0.192, 0.8517, 0.6035], ["O", 0.318, 0.1363, 0.9676], ["O", 0.1365, 0.185, 0.7324], ["O", 0.668, 0.2686, 0.8817], ["O", 0.7441, 0.2725, 0.6572], ["O", 0.986, 0.3155, 0.7633], ["O", 0.0706, 0.467, 0.7072], ["O", 0.3947, 0.1704, 0.7388], ["O", 0.3925, 0.0714, 0.9055], ["Ti", 0.8234, 0.1814, 0.6395], ["Ba", 0.0373, 0.3167, 0.9316], ["O", 0.0267, 0.5195, 0.9646], ["O", 0.43, 0.943, 0.9681], ["O", 0.5308, 0.4632, 0.7243], ["Ba", 0.6184, 0.0453, 0.934], ["O", 0.8546, 0.675, 0.9644], ["Ba", 0.2651, 0.5358, 0.7852], ["O", 0.0365, 0.0942, 0.8503], ["Ba", 0.7603, 0.7926, 0.9291], ["Ti", 0.3464, 0.9993, 0.6273], ["O", 0.8866, 0.1793, 0.7105], ["Ba", 0.0803, 0.9045, 0.7323], ["O", 0.0009, 0.5009, 0.6023], ["Ti", 0.6257, 0.6606, 0.706], ["O", 0.7333, 0.8613, 0.717], ["O", 0.0137, 0.8929, 0.898], ["O", 0.802, 0.652, 0.7251], ["Ba", 0.6197, 0.4114, 0.6339], ["O", 0.9678, 0.5884, 0.6673], ["Ti", 0.9189, 0.42, 0.6809], ["O", 0.7605, 0.3794, 0.7061], ["O", 0.1472, 0.7266, 0.8505], ["Ti", 0.1964, 0.7578, 0.6654], ["O", 0.279, 0.8959, 0.8032], ["O", 0.2631, 0.4516, 0.7336], ["Ba", 0.2526, 0.3599, 0.8539], ["O", 0.3536, 0.3369, 0.7782], ["Ti", 0.3399, 0.3057, 0.7422], ["Ba", 0.7849, 0.1136, 0.854], ["Ba", 0.5073, 0.7338, 0.6399], ["O", 0.2345, 0.7751, 0.7021], ["O", 0.1618, 0.3478, 0.6035], ["Ba", 0.4111, 0.3292, 0.934], ["O", 0.6887, 0.8368, 0.6036], ["O", 0.6473, 0.3146, 0.9637], ["O", 0.1621, 0.8994, 0.6541], ["O", 0.726, 0.874, 0.8214], ["Ba", 0.9759, 0.8513, 0.8249], ["O", 0.416, 0.1529, 0.653], ["O", 0.8297, 0.5384, 0.8506], ["O", 0.6, 0.8368, 0.8742], ["O", 0.8226, 0.1793, 0.6023], ["Ti", 0.3247, 0.8383, 0.8331], ["O", 0.8352, 0.1804, 0.9647], ["Ti", 0.2869, 0.6342, 0.717], ["O", 0.6617, 0.6389, 0.6719], ["Ti", 0.9998, 0.5372, 0.8465], ["Ba", 0.8243, 0.4814, 0.9321], ["O", 0.4667, 0.0152, 0.8469], ["O", 0.9975, 0.9878, 0.9643], ["Ti", 0.0315, 0.0624, 0.8882], ["Ba", 0.8986, 0.8079, 0.6376], ["O", 0.7412, 0.1959, 0.8002], ["O", 0.3396, 0.1562, 0.6034], ["O", 0.4969, 0.0131, 0.6038], ["Ba", 0.5137, 0.0863, 0.693], ["Ba", 0.1721, 0.9078, 0.9418], ["O", 0.4865, 0.4981, 0.6044], ["O", 0.4566, 0.288, 0.8558], ["O", 0.2171, 0.5943, 0.6537], ["O", 0.7462, 0.4144, 0.7669], ["O", 0.0018, 0.4862, 0.8091], ["Ti", 0.4809, 0.1471, 0.8744], ["O", 0.2013, 0.3428, 0.9664], ["O", 0.644, 0.5197, 0.8984], ["O", 0.8089, 0.6189, 0.6022], ["Ti", 0.5786, 0.7494, 0.843], ["O", 0.6504, 0.8569, 0.9661], ["O", 0.3301, 0.7176, 0.7489], ["Ti", 0.0613, 0.3081, 0.7292], ["O", 0.9683, 0.9125, 0.7761], ["O", 0.7525, 0.0087, 0.6596], ["Ba", 0.184, 0.1849, 0.6428], ["O", 0.0014, 0.3206, 0.652], ["O", 0.3886, 0.8856, 0.6533], ["Ba", 0.4654, 0.1725, 0.7942], ["O", 0.3011, 0.6398, 0.6019], ["O", 0.0118, 0.021, 0.6047], ["O", 0.1892, 0.2368, 0.8986], ["O", 0.5712, 0.5708, 0.8457], ["O", 0.5218, 0.5319, 0.9653], ["Ti", 0.8437, 0.0102, 0.6927], ["O", 0.3977, 0.7129, 0.8266], ["O", 0.9967, 0.0036, 0.6838], ["O", 0.877, 0.071, 0.9012]]}, "definitions": "The barrier for holes is the channel's valence edge less the insulator's, and that for electrons is the insulator's conduction edge less the channel's. By our own rule, the glass's valence edge passes over one filled level for every 20 anions, which in oxides usually puts it 0.2 to 0.7 eV under the highest, and with nitrogen can put it further. Its conduction edge passes over up to as many empty levels that are spread over fewer than ten atoms.", "run_times": ["r²SCAN and HSE06 on the channel's crystal (8 atoms): 8 s on 16 vCPUs (Intel Xeon).", "melt, quench and vibrations of the glass with PET-MAD, 6 runs (100 atoms): 1,839 to 3,179 s each on 4 vCPUs (AMD EPYC).", "r²SCAN relaxation of the glass in the DFT code, 6 runs (100 atoms): 161 to 1,033 s each on 16 vCPUs (AMD EPYC, Intel Xeon).", "levels of the glass in the DFT code, once with HSE06 and twice with dielectric-dependent PBE0, 6 runs (100 atoms): 462 to 707 s each on 16 vCPUs (AMD EPYC, Intel Xeon).", "melt and quench of the insulator on the channel with PET-MAD, 10 runs (270 atoms): 607 to 2,764 s each on 16 vCPUs (AMD EPYC, Intel Xeon).", "r²SCAN relaxation of the stack in the DFT code, 10 runs (366 atoms): 213 to 989 s each on 16 vCPUs (AMD EPYC, Intel Xeon)."]}